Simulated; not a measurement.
{"property": "hyperfine couplings of a paramagnetic defect, as ESR and ENDOR would see them", "host": "hexagonal La₂O₃", "formula": "La2O3", "defect": "Hf on a site of La next to Sr on a site of La", "symbol": "Hf_La–Sr_La", "charge": -1, "spin_S": "1/2", "method": "Every coupling is calculated by DFT, and not measured, in the plane-wave PAW program VASP 6.6.1 (a patched build), with the tensors as in Szász, Hornos, Marsman and Gali (Phys. Rev. B 88, 075202). Each is under its method's name: the screened hybrid HSE06; DD-PBE0, an unscreened hybrid with a share of 1/ε∞ = 0.225 of exact exchange (with ε∞ from r²SCAN in our DFT code); the meta-GGA r²SCAN; or the GGA PBEsol. With less exact exchange a trapped carrier tends to spread further. The cell has 120 sites, on r²SCAN's lattice from our DFT code, with the Γ point alone, a cutoff of 400 eV and the PAW files Hf_sv, La_GW, O and Sr_sv_GW. The starting structure and the spin came from an earlier search over sites, shapes and spins, in r²SCAN and HSE06 in our DFT code. HSE06 relaxed it at that spin, aiming at forces under 0.05 eV/Å. Each method was then made self-consistent at that one structure and spin, from HSE06's orbitals. The contact term includes VASP's perturbative term for the core's polarisation at O, which VASP finds with a GGA's potential in every method. It leaves out the frozen core's polarisation at Hf, La and Sr. No quadrupole coupling is given for Hf and La, as the field gradient there depends too much on the PAW file or on spin–orbit coupling. The calculation is scalar-relativistic, with no spin–orbit coupling, and so has no g shift and no orbital term. It has no vibrations either. Nuclear spins, moments and abundances are from EasySpin's table, after Stone (IAEA INDC(NDS)-0658 and 0650).", "lab_check": "For nuclei other than transition-metal guests' own, the method passed its check against 73 measured couplings of 45 centres: HSE06's median error in a coupling's size was 7%, with 65 within 30%. DD-PBE0's was 7%, r²SCAN's 10% and PBEsol's 19%. HSE06's median error in 16 measured quadrupole couplings' sizes was 8%, and 58 of 71 centres had the point group of their source's model. Signs weren't checked, and many of the measured values were read from abstracts or from others' tables. Another 8 measured centres have no finished calculation.", "known_error": "In tests in HSE06 on a few centres, the largest coupling of the atom with the most spin changed by up to 7% in a cell twice as large (5 centres, in SiC, AlN, Si₃N₄ and HfO₂), by up to 3% with a higher cutoff and finer grids (9 centres), and by under 1% when relaxed further (10). In the first two of those tests, weaker couplings changed by up to 11% and 6%. All of those were at the Γ point. For five more centres in smaller cells of InGaZnO₄, In₂O₃ and ZnO, three of them at a mean-value point, the higher cutoff and finer grids changed none by over 4%. In narrower gaps the spin reaches further, and the errors are larger: for Se⁺ in Si, in PBEsol, 512 sites on a mesh changed the nearest Si's coupling by about 20%, and a weaker one by over a factor of two. Each PAW file was tested on a few small radicals or free ions, against all-electron X2C in PySCF in the same functional, with the coupling's operator by our own code. Each isotope below has VASP's error in a for the worst test with s-like spin, and for the worst with pure p or d spin, whose a comes from polarisation alone, where there was such a test. Those errors are percentages of the all-electron HSE06 value, and a positive one lies on the side away from zero. With p or d spin, much of r²SCAN's and PBEsol's difference from HSE06 in a is this error in the core's treatment, so b and the atoms' spins compare the functionals more fairly. The field gradients weren't tested in that way. Quadrupole couplings of B, Zn, Ga, Ge and In may be somewhat off. Searching 61 defects again, with three times the random moves, found a lower state at 7 of their 183 stable charges (4%).", "definitions": "Couplings are for H = S·A·I, with the state's whole spin S, and include the sign of the isotope's magnetic moment. The isotropic part a is the contact term. The axial part b is half of the dipolar principal value of largest size, so an axial tensor has a + 2b along its axis and a − b across it. At g = 2, 28.0 MHz splits a line by 1 mT. Vzz is the electric field gradient's principal value of largest size, and η is |Vxx − Vyy|/|Vzz|. In the methods other than HSE06, b and Vzz are from the principal values whose axes lie nearest to HSE06's. An atom's spin is the net spin, in electrons, of all the space that is nearer to it than to any other atom, so a vacancy's is shared among its neighbours. The parts by angular momentum are those within its PAW sphere, which misses much of a diffuse orbital and can take in some of a neighbour's. Places are in Å from the defect's middle. They and the axes are in the Cartesian frame of the primitive cell below. A small v is a vacancy.", "notes": ["In HSE06 25% of the net spin lies on the half of the cell's atoms that are furthest from the defect and from its main spins, so the cell is too small for this state, and its couplings would be quite different in a real crystal."], "structure_in_HSE06": {"in_words": "One O lies between the sites, with 4 La at 2.31 to 2.55 Å and 3 O at 2.86 to 2.89 Å. One Hf lies on a 7-fold site of La, with 6 O at 2.09 to 2.17 Å. One Sr lies on a 7-fold site of La, with 7 O at 2.43 to 3.04 Å. A 4-fold site of O is empty, 1.06 Å from the O, 2.65 Å from the Hf and 4.53 Å from the Sr. A host's atom between the sites, with an empty site beside it, has sometimes just swung aside, with its bonds whole.", "atoms_as_element_x_y_z_spin": ["O 0.50 0.86 -2.06 0.00", "Hf 0.45 0.83 1.65 0.00", "Sr -1.41 -2.51 1.42 0.00", "O 0.51 -1.00 0.63 0.00", "O 2.04 1.74 0.61 0.05", "O -1.16 1.76 0.63 0.00", "O -1.09 0.00 2.87 0.00", "O 2.00 -0.04 2.85 0.00", "O 0.46 2.66 2.81 0.00", "La 0.47 -1.43 -1.73 0.00", "La -1.51 1.97 -1.75 0.00", "La 2.52 1.99 -1.73 0.07", "O -3.52 -1.40 0.94 0.00", "O -1.49 -4.89 0.78 0.00", "O -1.46 -2.57 -1.06 0.00", "La 0.44 0.93 -4.62 0.00", "O 0.61 -3.58 2.89 0.00", "O 0.39 3.44 -3.31 0.00", "O -1.80 -0.41 -3.25 0.00", "O 2.75 -0.51 -3.26 0.00", "O -3.56 -3.85 3.10 0.00", "La 0.46 -1.36 4.47 0.00", "O -1.53 -2.52 5.04 0.00", "La -1.47 1.95 4.51 0.00", "La 2.40 1.96 4.49 0.00", "O 0.47 0.89 5.28 0.00"]}, "spin_on_all_atoms_by_element": {"HSE06": {"Hf": 0.0, "La": 0.54, "O": 0.46, "Sr": 0.0}, "DD-PBE0": {"Hf": 0.0, "La": 0.54, "O": 0.46, "Sr": 0.0}, "r²SCAN": {"Hf": 0.0, "La": 0.56, "O": 0.43, "Sr": 0.0}, "PBEsol": {"Hf": 0.0, "La": 0.58, "O": 0.42, "Sr": 0.0}}, "isotopes": {"¹⁷⁷Hf": {"I": "7/2", "γ/2π_MHz/T": 1.728, "Q_barn": 3.37, "natural_abundance_percent": 18.6, "tests_on_radicals": {"with pure d spin": "none", "with s-like spin": {"all_electron_a_in_HSE06_MHz": 511, "VASP's_error_percent": {"HSE06": 10, "r²SCAN": 10, "PBEsol": 12}}, "VASP's_error_in_b_in_HSE06_percent": -7}}, "¹⁷O": {"I": "5/2", "γ/2π_MHz/T": -5.774, "Q_barn": -0.0256, "natural_abundance_percent": 0.038, "tests_on_radicals": {"with s-like spin": {"all_electron_a_in_HSE06_MHz": -275, "VASP's_error_percent": {"HSE06": 3, "r²SCAN": 15, "PBEsol": 6}}, "with pure p spin": {"all_electron_a_in_HSE06_MHz": -58.8, "VASP's_error_percent": {"HSE06": 5, "r²SCAN": 69, "PBEsol": 19}}, "VASP's_error_in_b_in_HSE06_percent": 2}}, "⁸⁷Sr": {"I": "9/2", "γ/2π_MHz/T": -1.851, "Q_barn": 0.305, "natural_abundance_percent": 7.0, "tests_on_radicals": {"with s-like spin": {"all_electron_a_in_HSE06_MHz": -405, "VASP's_error_percent": {"HSE06": -2, "r²SCAN": 24, "PBEsol": -1}}, "VASP's_error_in_b_in_HSE06_percent": 8}}, "¹³⁹La": {"I": "7/2", "γ/2π_MHz/T": 6.061, "Q_barn": 0.2, "natural_abundance_percent": 99.91, "tests_on_radicals": {"with pure d spin": "none", "with s-like spin": {"all_electron_a_in_HSE06_MHz": 2920, "VASP's_error_percent": {"HSE06": -8, "r²SCAN": -11, "PBEsol": -17}}, "VASP's_error_in_b_in_HSE06_percent": -2}}}, "about_the_shells": "No symmetry was imposed on the runs. The approximate point group has those of the crystal's operations that keep the nearby atoms within 0.07 Å (0.2 Å in a flexible network, if its bonds match), and the main spins and their couplings within 15%, in HSE06 or on a mesh if one was run. Spins and tensors are averaged over it, since the supercell and its k-point often have less symmetry than the defect. Where they split like nuclei by more than that, the group found is too low. A shell is the nuclei of one element that lie about as far from the defect's middle and whose principal values match within about 5% of the largest, by symmetry or by chance. Its values are their mean, and its place, neighbours and axis are those of one of them. Only the defect's own atoms, those with the most spin and the most strongly coupled are given, and none that lies nearly as close to the defect's image in the next cell. The values are for one frozen structure, whose spin can be gathered on fewer atoms than ESR finds. A real centre that hops or tunnels between like distortions shows their average, and one on another of the host's sites may differ.", "approximate_point_group": "C1", "shells": [{"nucleus": "¹⁷⁷Hf", "count": 1, "role": "the defect's own", "place_Å": "0.45 0.83 1.65", "from_the_nearest_atom_with_the_most_spin_Å": 3.81, "neighbours": "6 O at 2.09 to 2.17 Å", "spin_on_each_atom": {"HSE06": 0.003, "DD-PBE0": 0.003, "r²SCAN": 0.003, "PBEsol": 0.003}, "spin_in_its_sphere_in_HSE06": {"d": 0.002}, "isotropic_a_MHz": {"HSE06": 12.6, "DD-PBE0": 12.7, "r²SCAN": 11.9, "PBEsol": 13.0}, "axial_b_MHz": {"HSE06": 0.29, "DD-PBE0": 0.29, "r²SCAN": 0.29, "PBEsol": 0.23}, "principal_values_in_HSE06_MHz": [13.2, 12.4, 12.2], "axis_of_b_in_HSE06": "0.82 0.48 -0.32"}, {"nucleus": "¹⁷O", "count": 1, "role": "the defect's own", "place_Å": "0.50 0.86 -2.06", "from_the_nearest_atom_with_the_most_spin_Å": 5.05, "neighbours": "4 La at 2.31 to 2.55 Å", "spin_on_each_atom": {"HSE06": 0.003, "DD-PBE0": 0.003, "r²SCAN": 0.003, "PBEsol": 0.003}, "isotropic_a_MHz": {"HSE06": -2.33, "DD-PBE0": -2.33, "r²SCAN": -2.01, "PBEsol": -2.06}, "core's_part_of_a_in_HSE06_MHz": 0.02, "axial_b_MHz": {"HSE06": -0.2, "DD-PBE0": -0.2, "r²SCAN": -0.19, "PBEsol": -0.14}, "principal_values_in_HSE06_MHz": [-2.73, -2.14, -2.13], "axis_of_b_in_HSE06": "0.87 0.47 -0.14", "quadrupole_coupling_eQVzz/h_MHz": {"HSE06": -1.05, "DD-PBE0": -1.07, "r²SCAN": -1.06, "PBEsol": -1.07}, "η_in_HSE06": 0.23}, {"nucleus": "⁸⁷Sr", "count": 1, "role": "the defect's own", "place_Å": "-1.41 -2.51 1.42", "from_the_nearest_atom_with_the_most_spin_Å": 7.62, "neighbours": "7 O at 2.43 to 3.04 Å", "spin_on_each_atom": {"HSE06": 0.0, "DD-PBE0": 0.0, "r²SCAN": 0.0, "PBEsol": 0.001}, "isotropic_a_MHz": {"HSE06": -0.14, "DD-PBE0": -0.15, "r²SCAN": -0.25, "PBEsol": -0.3}, "axial_b_MHz": {"HSE06": -0.02, "DD-PBE0": -0.02, "r²SCAN": -0.02, "PBEsol": -0.02}, "principal_values_in_HSE06_MHz": [-0.18, -0.13, -0.12], "quadrupole_coupling_eQVzz/h_MHz": {"HSE06": 47.1, "DD-PBE0": 46.9, "r²SCAN": 48.0, "PBEsol": 44.4}, "η_in_HSE06": 0.7}, {"nucleus": "¹³⁹La", "count": 1, "role": "the one with the most spin in HSE06", "place_Å": "2.44 4.07 1.33", "neighbours": "7 O at 2.38 to 3.12 Å", "spin_on_each_atom": {"HSE06": 0.135, "DD-PBE0": 0.134, "r²SCAN": 0.135, "PBEsol": 0.126}, "spin_in_its_sphere_in_HSE06": {"s": 0.002, "p": 0.005, "d": 0.052, "f": 0.013}, "isotropic_a_MHz": {"HSE06": 54.9, "DD-PBE0": 54.2, "r²SCAN": 64.7, "PBEsol": 60.4}, "axial_b_MHz": {"HSE06": 7.94, "DD-PBE0": 8.24, "r²SCAN": 7.45, "PBEsol": 8.15}, "principal_values_in_HSE06_MHz": [70.8, 47.4, 46.6], "axis_of_b_in_HSE06": "0.80 -0.52 -0.31"}, {"nucleus": "¹³⁹La", "count": 1, "place_Å": "4.26 0.92 1.35", "from_the_nearest_atom_with_the_most_spin_Å": 3.63, "neighbours": "7 O at 2.37 to 3.11 Å", "spin_on_each_atom": {"HSE06": 0.133, "DD-PBE0": 0.132, "r²SCAN": 0.134, "PBEsol": 0.125}, "spin_in_its_sphere_in_HSE06": {"s": 0.002, "p": 0.005, "d": 0.051, "f": 0.013}, "isotropic_a_MHz": {"HSE06": 52.2, "DD-PBE0": 51.6, "r²SCAN": 62.9, "PBEsol": 59.5}, "axial_b_MHz": {"HSE06": 7.78, "DD-PBE0": 8.07, "r²SCAN": 7.26, "PBEsol": 7.93}, "principal_values_in_HSE06_MHz": [67.8, 44.8, 44.1], "axis_of_b_in_HSE06": "-0.06 0.95 -0.32"}, {"nucleus": "¹³⁹La", "count": 1, "place_Å": "0.41 5.37 -1.67", "from_the_nearest_atom_with_the_most_spin_Å": 3.85, "neighbours": "7 O at 2.32 to 2.81 Å", "spin_on_each_atom": {"HSE06": 0.005, "DD-PBE0": 0.005, "r²SCAN": 0.006, "PBEsol": 0.007}, "spin_in_its_sphere_in_HSE06": {"d": 0.003, "f": 0.002}, "isotropic_a_MHz": {"HSE06": 19.9, "DD-PBE0": 20.1, "r²SCAN": 18.6, "PBEsol": 20.8}, "axial_b_MHz": {"HSE06": -0.4, "DD-PBE0": -0.39, "r²SCAN": -0.38, "PBEsol": -0.34}, "principal_values_in_HSE06_MHz": [20.4, 20.1, 19.1], "axis_of_b_in_HSE06": "-0.60 0.42 0.68"}, {"nucleus": "¹³⁹La", "count": 1, "place_Å": "4.40 -1.50 -1.65", "from_the_nearest_atom_with_the_most_spin_Å": 6.61, "neighbours": "7 O at 2.33 to 2.70 Å", "spin_on_each_atom": {"HSE06": 0.005, "DD-PBE0": 0.005, "r²SCAN": 0.006, "PBEsol": 0.007}, "spin_in_its_sphere_in_HSE06": {"d": 0.002, "f": 0.001}, "isotropic_a_MHz": {"HSE06": 18.7, "DD-PBE0": 18.9, "r²SCAN": 17.8, "PBEsol": 19.3}, "axial_b_MHz": {"HSE06": -0.42, "DD-PBE0": -0.42, "r²SCAN": -0.4, "PBEsol": -0.37}, "principal_values_in_HSE06_MHz": [19.3, 19.0, 17.9], "axis_of_b_in_HSE06": "0.03 -0.71 0.71"}, {"nucleus": "¹⁷O", "count": 1, "place_Å": "4.38 0.74 -1.00", "from_the_nearest_atom_with_the_most_spin_Å": 4.5, "neighbours": "4 La at 2.33 to 2.37 Å", "spin_on_each_atom": {"HSE06": 0.069, "DD-PBE0": 0.069, "r²SCAN": 0.064, "PBEsol": 0.059}, "spin_in_its_sphere_in_HSE06": {"p": 0.014}, "isotropic_a_MHz": {"HSE06": -2.26, "DD-PBE0": -2.14, "r²SCAN": -3.9, "PBEsol": -0.33}, "core's_part_of_a_in_HSE06_MHz": 2.54, "axial_b_MHz": {"HSE06": -3.61, "DD-PBE0": -3.62, "r²SCAN": -3.66, "PBEsol": -2.75}, "principal_values_in_HSE06_MHz": [-9.48, 1.41, 1.3], "axis_of_b_in_HSE06": "-0.01 0.96 0.28", "quadrupole_coupling_eQVzz/h_MHz": {"HSE06": 0.83, "DD-PBE0": 0.83, "r²SCAN": 0.77, "PBEsol": 0.7}, "η_in_HSE06": 0.59}], "agreement_between_methods": {"about": "Each is against HSE06. The overlap is 1 − Σ|s − s′|/Σ(|s| + |s′|) over all atoms, and is 1 where their spins are the same. The counts and the mean are over the shells above that have a principal value of 5 MHz or more in HSE06, and the mean is of the changes' sizes, in the principal value whose axis lies nearest to that of HSE06's largest. DD-PBE0 has nearly HSE06's share of exact exchange in this host, so their agreement is little test.", "DD-PBE0": {"overlap_of_the_atoms'_spins": 1.0, "shells_with_the_same_sign_of_a": "6 of 6", "same_strongest_shell": true, "mean_change_in_the_largest_principal_value_percent": 1}, "r²SCAN": {"overlap_of_the_atoms'_spins": 0.97, "shells_with_the_same_sign_of_a": "6 of 6", "same_strongest_shell": true, "mean_change_in_the_largest_principal_value_percent": 10}, "PBEsol": {"overlap_of_the_atoms'_spins": 0.93, "shells_with_the_same_sign_of_a": "6 of 6", "same_strongest_shell": true, "mean_change_in_the_largest_principal_value_percent": 11}}, "host_crystal": {"space_group": "P-3m1", "primitive_cell_Å": ["3.9352 0.0000 0.0000", "-1.9676 3.4080 0.0000", "0.0000 0.0000 6.1270"], "supercell_matrix": [[2, 4, 0], [2, -2, 0], [-1, -2, -2]], "nearest_image_Å": 13.6}, "run_times": ["a rough start in PBEsol or PBEsol+U, an HSE06 relaxation, and the couplings in HSE06 and then in the three other methods, in VASP (120 atoms): 12,918 s on 16 vCPUs (Intel Xeon)."]}